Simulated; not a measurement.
{"formula": "SrPdAl3", "space_group": "I4mm", "property": "optical response and colour of a metal", "method": {"name": "r²SCAN", "program": "dft", "known_error": "In our tests on 21 metals, its reflectance near 633 nm missed the measured one by 4 percentage points in the median, but by 19 to 28 in copper, TiN and AuAl₂, and in an earlier test by 38 in VN."}, "notes": ["The spectrum is that of independent particles, without local fields or spin–orbit coupling. The free electrons' damping isn't calculated, but taken as 0.1 eV. The transitions between bands are smeared by 0.1 eV, and their lifetimes, which would smooth peaks and dips, are left out.", "A reflectance is a flat surface's at normal incidence, and the colour is that of its mirror reflection in daylight. They and ε are means over polarisations. The film is free-standing and has that mean ε, and the sunlight is AM1.5G. The sphere is far smaller than the wavelength, and a value for a range is a mean over photon energy.", "The lowest plasmon is taken as the first energy at which ε₁ rises through zero with an ε₂ under 2, or under 5 if that zero is sharp. The strongest peak of energy loss can lie far higher. Over 8 eV ε₁ often grazes zero, so the plasmon can be many eV wide, and another zero could have counted. Its energy hasn't been tested against measurement."], "caution": "The crystal's structure or ground state is in some doubt; see the notes after the results.", "structure": {"cell": {"a": 4.346, "c": 11.057}, "sites": [["Sr", "2a", 0, 0, 0], ["Pd", "2a", 0, 0, 0.3731], ["Al", "2a", 0, 0, 0.6042], ["Al", "4b", 0, 0.5, 0.2538]], "relaxed_in": "r²SCAN", "starting_structure": "a calculated one from the Alexandria database"}, "values": {"unscreened_plasma_energy_of_free_electrons_eV": 5.54, "polarisation_of_plasmon_and_onset": "none, as they are those of the mean ε", "lowest_plasmon_eV": 12.46, "interband_onset_eV": null, "reflectance_percent": {"450 nm": 50, "550 nm": 65, "633 nm": 70, "650 nm": 70}, "permittivity_at_633_nm": {"ε1": -13, "ε2": 16}, "interband_ε2": {"0.5 eV": 30, "0.75 eV": 31, "1 eV": 43, "1.25 eV": 34, "1.5 eV": 27, "2 eV": 14, "3 eV": 9.5, "5 eV": 4.6}, "plasmonic_quality_−ε1/ε2_at_633_nm": 0.85, "colour_CIELAB": {"L*": 84, "a*": 1, "b*": 14, "C*": 14}, "sunlight_absorbed_by_an_opaque_piece_percent": 33, "daylight_through_a_10_nm_film_percent": 34, "width_of_hyperbolic_range_eV": 0.0, "absorption_of_a_small_sphere_in_water_um2_per_um3": {"400 to 700 nm": 23, "700 to 1350 nm": 4.0}, "mean_interband_ε2_from_800_to_2500_nm": 34}, "ground_state": {"method": "r²SCAN", "program": "dft", "energy_above_hull_meV_per_atom": 27, "magnetic_order": "none"}, "notes_on_the_results": {"notes": ["The free electrons' plasma energy is 5.54 eV (5.6 across c and 5.5 along c). With the transitions between bands, the lowest plasmon lies at 12.46 eV, where the mean ε₁ rises through zero and ε₂, with the free electrons' part, is 0.63.", "Up to 8 eV, the mean ε₂ of the transitions between bands has a local peak of 44 at 1.0 eV. It is already over 1 at 0.3 eV, the lowest energy that is looked at, so no onset is given. A clear window, in which it stays under 1 just above the plasmon, is looked for only where the plasmon lies under 5 eV.", "At 633 nm, depending on the polarisation, it reflects 71% across c and 67% along c, a contrast of 4 points.", "The absorption of a small sphere of it in water has no strong, clear peak between 0.5 and 5 eV, but rises to 120 μm² per μm³ by 5 eV. The sphere's plasmon needs ε₁ near −3.5 and a small ε₂.", "From 2.59 eV to 3.01 eV, ε₁ is negative for one polarisation and positive for another, and that is the widest of several such stretches. But to count as hyperbolic it has to be larger in size than ε₂ in both, and no such range is 0.05 eV wide. Within that stretch it comes nearest at 2.72 eV, where ε is −5.4 + 9.4i across c and 1.4 + 8.6i along c.", "The remaining notes are on the crystal's structure and ground state.", "Another structure of this formula, one built by analogy with a form of SrPdGa₃, in space group Cmcm, lies 14 meV per atom below the crystal."]}, "run_times": {"this_property": ["r²SCAN single point with independent-particle optics (5 atoms, 576 k-points, 61 bands, k·p interpolation between the k-points): 35 s on 4 vCPUs (AMD EPYC)."]}}